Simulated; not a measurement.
{"formula": "HoPt2", "space_group": "Fd-3m", "property": "relaxed structure and ground state", "method": {"name": "r²SCAN+rVV10", "program": "our DFT code", "spin_orbit_shift_from": {"band gap": "r²SCAN+SOC in VASP"}, "in_general": "The crystal is relaxed with density functional theory in our DFT code, a plane-wave PAW code, using r²SCAN+rVV10, with spin. That is r²SCAN, a meta-GGA functional, with the nonlocal rVV10 term for dispersion forces. DFT starts from a learned potential's guess (PET-MAD or PET-OMat) where that lies near the starting structure, and from the starting structure too where the guess goes far. A few collinear magnetic orders are tried wherever a moment survives, and the relaxation keeps the starting symmetry unless such an order lowers it. All this is at 0 K, for perfectly ordered crystals, without zero-point energy, spin–orbit coupling or a Hubbard U.", "caveats": ["Holding 4f in the core leaves false steps in formation energy. Beyond La's own error against measurement, our sesquioxides in plain r²SCAN are bound too weakly by 0.4 eV for each Pr, 0.25 for Nd and 0.1 for Sm, and too strongly by up to 0.1 for Tb to Er and 0.2 for Tm.", "The steps are smaller in alloys. The energy above competing phases mostly cancels these steps. A frozen 4f shell overstates the lanthanides' contraction. In our r²SCAN tests against measured cells, insulators' volumes were typically 2% too large with Pr or Nd and 1 to 2% too small with Dy to Tm, against 0.5% too large with Y, La or Lu.", "Our PAW files hold the 4f electrons of Ho in the core, as those of a trivalent ion, so its 4f moments and levels are left out unless a method treats that shell by name."]}, "notes": ["Ho is calculated as trivalent, with its 4f electrons held in the core, so their moment and levels are left out. Its PAW file is pslibrary's, regenerated by Quantum ESPRESSO 7.5's atomic code with an added f projector that was set by agreement with VASP.", "Holding 4f in the core leaves false steps in formation energy. Beyond La's own error against measurement, our sesquioxides in plain r²SCAN are bound too weakly by 0.4 eV for each Pr, 0.25 for Nd and 0.1 for Sm, and too strongly by up to 0.1 for Tb to Er and 0.2 for Tm. Gd's and Lu's, with 4f in the valence, are 0.15 and 0.2 too weak on that scale. The steps are smaller in alloys. The energy above competing phases mostly cancels these steps. A frozen 4f shell overstates the lanthanides' contraction. In our r²SCAN tests against measured cells, insulators' volumes were typically 2% too large with Pr or Nd and 1 to 2% too small with Dy to Tm, against 0.5% too large with Y, La or Lu."], "values": {"volume_Å3_per_atom": 18.16, "density_g_per_cm3": 16.92, "band_gap_eV": 0.0, "band_gap_with_spin_orbit_eV": 0.0, "magnetic_order_without_4f_moments": "none"}, "structure": {"origin_choice": 2, "cell": {"a": 7.582}, "sites": [["Ho", "8a", 0.125, 0.125, 0.125], ["Pt", "16d", 0.5, 0.5, 0.5]], "relaxed_in": "r²SCAN+rVV10", "starting_structure": "a measured one from the Crystallography Open Database", "before_relaxation": {"space_group": "Fd-3m", "origin_choice": 2, "cell": {"a": 7.586}, "sites": [["Ho", "8a", 0.125, 0.125, 0.125], ["Pt", "16d", 0.5, 0.5, 0.5]]}}, "measured": ["Measured at an unlisted temperature: a = 7.586 Å (Transactions of the Metallurgical Society of AIME 236, 1509, 1966; COD 1537883). The relaxed volume is 0.2% smaller."], "notes_on_the_results": {"notes": ["Relaxed HoPt₂: space group Fd-3m, 6 atoms in the primitive cell, 18.16 Å³ per atom, 16.92 g/cm³", "Neighbours: Ho has 12 Pt at 3.14 Å and 4 Ho at 3.28 Å. Pt has 6 Pt at 2.68 Å and 6 Ho at 3.14 Å [icosahedron].", "Formation energy: −1.208 eV per atom, from hcp Ho (space group P6_3/mmc; taken without spin, though weak 5d moments would lower it by about 20 meV per atom) and fcc Pt (space group Fm-3m).", "Magnetism: no moments. No lower state came from starting with parallel or opposed spins. Ho's 4f moment is left out, since its 4f electrons are held in the core.", "Band gap (r²SCAN+rVV10): none, so it is a metal. The density of states at the Fermi level, averaged over about 0.1 eV, is 0.48 per eV per atom.", "In VASP's r²SCAN it is a metal with spin–orbit coupling and without it. The coupling lowers the density of states at the Fermi level by 0.04 per eV per atom, which would take the value in our DFT code's r²SCAN+rVV10 to 0.44.", "In VASP's r²SCAN the coupling raises the formation energy by 0.029 eV per atom, which would take the value in our DFT code's r²SCAN+rVV10 to −1.179."]}, "run_times": {"this_calculation": ["The learned potential PET-OMat, first guess at the structure, which DFT may not use (6 atoms): 7 s on 4 vCPUs (AMD EPYC).", "Our DFT code, r²SCAN+rVV10 single point, 9 runs (6 atoms): from 4 s (7×7×7 k-mesh, light settings) to 7 s (7×7×7 k-mesh, spin-polarised, light settings) on 4 vCPUs (Intel Xeon), summing to 50 s.", "Our DFT code, r²SCAN+rVV10 single point, 3 runs (12 atoms, spin-polarised, light settings): from 6 s (256 k-points) to 10 s (216 k-points) on 16 vCPUs, summing to 22 s.", "Our DFT code, r²SCAN+rVV10 relaxation (6 atoms, 7×7×7 k-mesh, 5 steps): 9 s on 4 vCPUs (Intel Xeon).", "Our DFT code, r²SCAN+rVV10 single point with band energies (6 atoms, 432 k-points, bands at 72 k-points): 8 s on 4 vCPUs (Intel Xeon)."]}}